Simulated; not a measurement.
{"formula": "BaCa2(AsO4)2", "space_group": "R-3", "property": "orbital make-up of the electronic states", "method": {"name": "r²SCAN, with Löwdin's projections of the states", "program": "our DFT code", "known_error": "In our tests on 61 crystals, our DFT code and VASP agreed within 0.05 eV on a centre and 1 point on a share nine times in ten, but another choice of orbitals often changes a share by 10 to 60% of itself, and typically moves a centre by 0.1 eV, or by 0.3 for an early metal's d and 0.7 for a metal's p."}, "notes": ["Our DFT code projects the states on free atoms' orbitals, made orthogonal by Löwdin's method, and our own script averages over energy, so counts and shares are approximate.", "A shell's centre is the mean energy of the middle 80% of its filled states, over all its element's atoms, and its marks are the means around their 10% and 90% points. Its count includes its share of the bonds, so a formally empty shell has one too.", "What a shell has below the lowest energy that is counted, as in the 2s bands of N, O and F, is left out, so its count can be short.", "Energies are from the valence-band top, and states are counted down to −12 eV, or −17 for Ba 5p and As 4s. A shell may have gaps between its marks, so its centre is a mean and needn't be a level. Weight in a distant band can pull a mark far out, and the centre too.", "The shares of the highest filled and the lowest empty state are means over any states that are degenerate with them. Those within 0.3 eV can differ, since a flatter band nearby can outweigh that state.", "The empty d shells of Ba and Ca are projected on for the shares, and not for the counts.", "The d shells of Ba and Ca are wide enough to take in part of the neighbours' states, so their weight in the filled states can be too high.", "These states are calculated without spin–orbit coupling, which would split Ba 5p.", "The remaining notes are on the crystal's structure and ground state.", "The gap in r²SCAN is typically 20 to 30% too narrow, by our tests."], "caution": "Some of these results are doubtful; see the notes after them.", "structure": {"cell": {"a": 5.529, "c": 19.916}, "sites": [["Ba", "3a", 0, 0, 0], ["Ca", "6c", 0, 0, 0.2009], ["As", "6c", 0, 0, 0.4111], ["O", "6c", 0, 0, 0.3266], ["O", "18f", 0.0118, 0.4243, 0.227]], "relaxed_in": "r²SCAN", "starting_structure": "a calculated one, made by putting other elements into a structure from the Materials Project or the Crystallography Open Database and relaxing it with the learned potential PET-OMat"}, "values": {"filled_shells": {"Ba 5p": {"electrons_per_atom": 5.9, "centre_eV": -9.62, "lower_mark_eV": -9.7, "upper_mark_eV": -8.1}, "As 4s": {"electrons_per_atom": 0.5, "centre_eV": -7.61, "lower_mark_eV": -8.0, "upper_mark_eV": -7.5}, "As 4p": {"electrons_per_atom": 1.2, "centre_eV": -4.16, "lower_mark_eV": -4.7, "upper_mark_eV": -2.9}, "O 2p": {"electrons_per_atom": 5.1, "centre_eV": -1.8, "lower_mark_eV": -5.0, "upper_mark_eV": -0.2}}, "shares_within_0.3_eV_of_the_valence_band_top_percent": {"O 2p": 96, "Ca 3d": 1, "Ba 5d": 1, "the rest": 2}, "shares_within_0.3_eV_of_the_conduction_band_bottom_percent": {"O 2p": 20, "As 4s": 17, "Ca 3d": 1, "the rest": 62}, "shares_of_the_highest_filled_state_percent": {"O 2p": 97, "Ca 3d": 1, "As 4p": 1, "the rest": 1}, "shares_of_the_lowest_empty_state_percent": {"O 2p": 17, "As 4s": 16, "Ca 3d": 1, "the rest": 66}}, "ground_state": {"method": "r²SCAN", "program": "our DFT code", "energy_above_hull_meV_per_atom": 19, "magnetic_order": "none"}, "notes_on_the_results": {"notes": ["The highest energy at which Ba 5p holds most of the states is −9.46 eV, and the next band begins 1.40 eV above that.", "The rest of the states lies in shells that aren't named, such as most elements' outer s, or in no orbital, as between the atoms. At the conduction-band bottom it is so large that the named shells are a poor description. Most metals' empty p shells aren't projected on, so their neighbours' counts and shares take in part of that weight."]}, "run_times": {"this_property": ["Our DFT code, r²SCAN single point with density of states, 2 runs (13 atoms, 6×6×6 k-mesh, 12×12×12 k-mesh for the density of states): 21 to 25 s each on 16 vCPUs (AMD EPYC).", "Of these, the runs added for the analysis of the shells (methods run: r²SCAN) used 6.7 vCPU-minutes.", "Of these, the runs added for the analysis of the band edges (methods run: r²SCAN) used 5.6 vCPU-minutes.", "A calculation may also rest on runs that weren't added for it."]}}